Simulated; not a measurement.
{"formula": "Y4NiCr3O12", "space_group": "P-1", "property": "magnetic ordering temperature, exchange couplings and magnons", "method": {"name": "r²SCAN+U (U = 2.4 eV on Ni and 1 eV on Cr) fit to collinear orders' energies, with a classical Monte Carlo", "program": "The DFT code and UppASD 6.0.2", "known_error": "On oxides and fluorides with a U it was mostly too low, and came within a quarter of the measured ordering temperature for 7 of 9 in our first test but only 1 of 11 in a second, where it gave 0.1 to 2 times the measured one, and it was far too high for a ferromagnetic iodide."}, "notes": ["The couplings are from the energies of collinear orders, with the relaxed crystal held. 23 runs were made, in cells of up to 40 atoms. The k-meshes have 48 to 90 points.", "In a ferrimagnet the Curie–Weiss temperature describes only the susceptibility far above the transition, and says little about the transition itself.", "The Curie–Weiss temperature is much rougher than an ordering temperature, and can have the wrong sign where couplings compete.", "A coupling's neighbours are the number of such pairs that an atom of its first site has, on average.", "With a U the couplings and magnons may still be too strong. Classical spins order too low, which can hide that in the temperature.", "An element's sites are numbered as they come in the structure.", "The remaining notes are on the crystal's structure and ground state.", "In our tests on oxides, the gap in r²SCAN with a U missed measured ones by 0.5 eV on average, and was about as often too wide as too narrow.", "r²SCAN+U can choose the wrong magnetic order, or give one to a crystal that really has none."], "caution": "Some of these results are doubtful; see the notes after them.", "values": {"curie_temperature_K": 57, "mean_field_temperature_K": 92, "curie_weiss_temperature_K": -27, "model_keeps_the_order": true, "magnon_bandwidth_meV": 47, "spin_wave_stiffness_meV_Å2": 94, "exchange_stiffness_pJ_per_m": 0.69, "mean_spins_with_what_they_induce_μB": {"Ni": 2.0, "Cr1": 3.0, "Cr2": 2.0, "Cr3": 3.0}, "chief_couplings": [{"pair": "Ni–Cr1", "distance_Å": 3.78, "neighbours": 2, "spins": "parallel", "J_meV": -0.6}, {"pair": "Cr2–Cr3", "distance_Å": 3.78, "neighbours": 2, "spins": "opposed", "J_meV": -2.1}, {"pair": "Ni–Cr2", "distance_Å": 3.81, "neighbours": 2, "spins": "parallel", "J_meV": 9.1}, {"pair": "Ni–Cr2", "distance_Å": 3.81, "neighbours": 2, "spins": "parallel", "J_meV": 1.7}, {"pair": "Cr1–Cr3", "distance_Å": 3.81, "neighbours": 4, "spins": "opposed", "J_meV": -4.4}, {"pair": "Cr1–Cr2", "distance_Å": 5.36, "neighbours": 4, "spins": "parallel", "J_meV": 1.2}, {"pair": "Cr1–Cr2", "distance_Å": 5.36, "neighbours": 2, "spins": "parallel", "J_meV": -0.8}, {"pair": "Ni–Cr3", "distance_Å": 5.36, "neighbours": 2, "spins": "opposed", "J_meV": -0.41}]}, "structure": {"cell": {"a": 5.229, "b": 5.537, "c": 7.559, "alpha": 90.14, "beta": 90.08, "gamma": 90.07}, "sites": [["Y", "2i", 0.0172, 0.4274, 0.2495], ["Y", "2i", 0.4836, 0.9336, 0.2505], ["Ni", "1a", 0, 0, 0], ["Cr", "1b", 0, 0, 0.5], ["Cr", "1e", 0.5, 0.5, 0], ["Cr", "1h", 0.5, 0.5, 0.5], ["O", "2i", 0.1075, 0.9632, 0.7473], ["O", "2i", 0.1931, 0.6969, 0.4441], ["O", "2i", 0.203, 0.6828, 0.051], ["O", "2i", 0.3079, 0.1982, 0.4455], ["O", "2i", 0.3217, 0.208, 0.0539], ["O", "2i", 0.3934, 0.4626, 0.7511]], "relaxed_in": "r²SCAN+U (U = 2.4 eV on Ni and 1 eV on Cr)", "starting_structure": "a guess, made by putting other elements into another crystal's structure, and relaxing or resizing it with learned potentials"}, "ground_state": {"method": "r²SCAN+U", "program": "dft", "energy_above_hull_meV_per_atom": 4, "magnetic_order": "ferrimagnetic"}, "notes_on_the_results": {"notes": ["They are fitted to E = −Σ J e·e over pairs of unit vectors, so a positive J favours parallel spins. There are 16 couplings, out to 5.4 Å, which take in those of longer bonds. Of the couplings, 6 are too small to tell from none, and taken as none. The fit misses the energies by 0.33 meV per spin, where those energies span 21 meV per spin. With only 7 of the couplings it misses by 0.81, so the others may be standing in for something else, and the results are rough.", "All of one atom's couplings add up to: Ni +21.3, Cr1 +19.3, Cr2 +28.8, Cr3 +22.7 meV. In such a sum each counts as positive where it favours this order. In the model, parallel spins lie 11 meV per spin above this order, with the structure held.", "In the model this order is stable against every small turn, so no spiral, canting or other order lies lower.", "The magnons are from linear spin-wave theory without anisotropy. Their stiffness is the geometric mean of three principal values that run from 38 to 220 meV Å².", "With the same couplings, quantum spins that all had one S would have mean-field and Curie–Weiss temperatures (S + 1)/S times as large as these classical ones. But the model's moments differ in size, and if the real spins do too, no such factor holds."]}, "run_times": {"this_property": ["r²SCAN+U single point, 23 runs (spin-polarised): from 15 s (20 atoms, 90 k-points) to 2.8 min (40 atoms, 48 k-points) on 16 vCPUs (AMD EPYC), summing to 19 min.", "UppASD, classical Heisenberg Monte Carlo temperature scan with the model's ground state and spin waves (4 spins and 20 couplings per cell, supercells of some thousands of spins): 30 s on 16 vCPUs (AMD EPYC).", "Together these used 5.1 vCPU-hours."]}}